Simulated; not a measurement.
{"formula": "C2H5ClN4", "space_group": "P2_1/c", "property": "refractive index and optical absorption", "method": {"name": "r²SCAN+rVV10 by independent particles, moved to HSE06's gap, without excitons, local fields, phonons or spin–orbit coupling", "program": "dft", "known_error": "In our tests on three crystals of molecules or rare-gas atoms the refractive index was 6 to 9% too high, partly because their relaxed cells are denser than the measured ones."}, "notes": ["Local fields, which are strong in a molecule or a molecular ion, would lower the index most along its bonds, and can halve the birefringence.", "The onsets rest on HSE06's gap, which is too narrow in such crystals, and leave out excitons, which lower a real edge and so take back much of that error, or reverse it. In our two tests, that gap lay 0.3 and 0.4 eV above the measured edge of absorption.", "The remaining notes are on the crystal's structure and ground state.", "In a crystal of molecules, the gap in r²SCAN+rVV10 was typically 35 to 45% narrower than by G₀W₀ in our tests."], "values": {"refractive_index_at_long_wavelengths": 1.66, "electronic_permittivity": 2.76, "refractive_index_at_589_nm": 1.68, "refractive_index_at_589_nm_by_polarisation": {"along c": 1.58, "along b": 1.72, "perpendicular to the bc plane": 1.75}, "birefringence_at_long_wavelengths": 0.165, "birefringence_at_589_nm": 0.174, "abbe_number": 44, "onset_of_direct_absorption_at_1_per_μm_eV": 5.6, "onset_above_band_gap_eV": 0.04, "onset_of_direct_absorption_at_10_per_μm_eV": 6.13, "direct_absorption_at_589_nm_per_μm": 0, "efficiency_of_an_ideal_solar_cell_0.5_μm_thick_by_direct_absorption_percent": 0.0}, "structure": {"cell": {"a": 7.156, "b": 8.112, "c": 8.963, "beta": 102.19}, "sites": [["C", "4e", 0.0728, 0.2279, 0.0904], ["C", "4e", 0.1599, 0.6111, 0.8784], ["H", "4e", 0.1515, 0.1219, 0.0623], ["H", "4e", 0.2792, 0.0925, 0.6903], ["H", "4e", 0.3032, 0.5674, 0.8804], ["H", "4e", 0.3261, 0.6699, 0.6003], ["H", "4e", 0.3316, 0.5945, 0.4306], ["N", "4e", 0.0025, 0.5314, 0.8204], ["N", "4e", 0.1177, 0.7405, 0.4355], ["N", "4e", 0.1398, 0.1346, 0.6594], ["N", "4e", 0.2427, 0.6172, 0.5049], ["Cl", "4e", 0.4779, 0.6076, 0.2361]], "relaxed_in": "r²SCAN+rVV10", "starting_structure": "a measured one from the Crystallography Open Database"}, "ground_state": {"method": "r²SCAN+rVV10", "program": "dft", "energy_above_hull_meV_per_atom": 291, "magnetic_order": "none"}, "notes_on_the_results": {"notes": ["Every transition is moved up by 1.09 eV, which makes the least direct gap 5.58 eV, as in HSE06. That is also its band gap, to within 0.02 eV.", "The transition across r²SCAN+rVV10's least direct gap, at Γ, is weak: its Kane energy 2|p|²/m is 0.08 eV, as a mean over polarisations. The first transition at that point whose mean Kane energy is 1 eV or more lies 1.57 eV higher.", "Some polarisation reaches 1 per μm at 5.59 eV, and at 5.75 eV all of them do, a spread of 0.16 eV. The first polarisation lies along b and the last nearly perpendicular to the ab plane, 90° apart. In between, the strongest absorption falls back to 1.9 per μm, at 5.65 eV.", "Up to 13 eV, the mean ε₂, smoothed by 0.1 eV, has peaks of 1.4 at 6.7 eV, 2.6 at 7.4 eV, 3.5 at 8.1 eV and 2.7 at 12.2 eV.", "The remaining notes are on the crystal's structure and ground state.", "Another structure of this formula, a measured one (COD 4504589) in space group P2_1/c too, made of separate Cl and C₂H₅N₄ groups whose atoms are bonded differently, lies 9 meV per atom below the crystal."]}, "run_times": {"this_property": ["HSE06 single point with band energies (48 atoms, 12 k-points, bands at 9 k-points): 69 s on 16 vCPUs (Intel Xeon).", "r²SCAN+rVV10 single point with independent-particle optics (48 atoms, 36 k-points, 201 bands, k·p interpolation between the k-points): 34 s on 16 vCPUs (Intel Xeon).", "r²SCAN+rVV10 single point with independent-particle optics (48 atoms, 36 k-points, 1 k-point for the optics, 74 empty bands): 21 s on 16 vCPUs (Intel Xeon).", "Together these used 33 vCPU-minutes."]}}